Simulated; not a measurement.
{"formula": "Li3MnSiO4(CO3)", "space_group": "P2_1/m", "property": "effective masses", "method": {"name": "r²SCAN+U without spin–orbit coupling or phonons, as the bare bands' conductivity masses, averaged over each edge's carriers at 300 K", "program": "The DFT code and BoltzTraP2 26.3.1"}, "notes": ["A carrier's mass is the harmonic mean over directions.", "The distance to the next band is the least at one k-point, among the states within 0.1 eV of the edge.", "The masses are averaged over magnetic domains.", "The moments are held in their order, which a real crystal may have lost at 300 K. Another order, even of nearly the same energy, can halve or double a heavy mass.", "Values are capped at 50 mₑ. A heavier mass is only rough, and the interpolation's noise can make it far too light.", "These masses can depend strongly on the U, and with the same U two codes differed by a quarter in one of our tests. Real carriers in such a crystal may hop as small polarons, which are left out.", "The remaining notes are on the crystal's structure and ground state.", "In our tests on oxides, the gap in r²SCAN with a U missed measured ones by 0.5 eV on average, and was about as often too wide as too narrow.", "r²SCAN+U can choose the wrong magnetic order, or give one to a crystal that really has none."], "caution": "Some of these results are doubtful; see the notes after them.", "structure": {"cell": {"a": 4.966, "b": 6.214, "c": 8.452, "beta": 93.94}, "sites": [["Li", "2e", 0.2257, 0.25, 0.1169], ["Li", "4f", 0.2565, 0.5287, 0.7216], ["Mn", "2e", 0.8085, 0.25, 0.6691], ["Si", "2e", 0.2827, 0.25, 0.4228], ["C", "2e", 0.7139, 0.25, 0.9676], ["O", "2e", 0.1735, 0.25, 0.5986], ["O", "2e", 0.5465, 0.25, 0.8413], ["O", "2e", 0.6102, 0.25, 0.439], ["O", "2e", 0.6195, 0.25, 0.1052], ["O", "2e", 0.9649, 0.25, 0.9474], ["O", "4f", 0.166, 0.0522, 0.3094]], "relaxed_in": "r²SCAN+U (U = 1.7 eV on Mn)", "starting_structure": "a calculated one from the Materials Project"}, "values": {"electron_mass_mₑ": 7.2, "electron_masses_by_direction_mₑ": {"along b": 2.8, "at 15° from the normal to the bc plane": 29, "at 15° from c": 42}, "electron_density_of_states_mass_mₑ": 9.5, "effective_density_of_conduction_states_at_300_K_per_cm3": 7.4e+20, "distance_to_the_next_conduction_band_of_its_spin_eV": 0.0, "hole_mass_mₑ": 20, "hole_masses_by_direction_mₑ": {"along c": 8.2, "along b": "over 50", "normal to the bc plane": "over 50"}, "hole_density_of_states_mass_mₑ": 15, "effective_density_of_valence_states_at_300_K_per_cm3": 1.4e+21, "distance_to_the_next_valence_band_of_its_spin_eV": 0.0}, "ground_state": {"method": "r²SCAN+U", "program": "dft", "energy_above_hull_meV_per_atom": 42, "magnetic_order": "antiferromagnetic"}, "notes_on_the_results": {"notes": ["Holes: 8.24 mₑ along c, 73 along b and 76 normal to the bc plane, with a harmonic mean of 20.2. Their density-of-states mass, with all bands and valleys, is 14.9 mₑ. At the edge's own wavevector, the next band of its spin lies 0.03 eV lower. Among the states within 0.1 eV of the edge, that vertical distance falls to zero.", "The gap of these bands, 1.97 eV, is well under HSE06's, 3.53, but HSE06 can overstate the gaps of such compounds, so either may be the nearer.", "The magnetic cell is twice as large as the crystal's primitive cell. That folds the bands, so the next band can be the same one, brought from another wavevector."], "on_the_method": {"known_error": "We have no test on magnets or on bands as narrow as its electrons' and holes', whose masses depend strongly on the functional and the U, and whose real carriers often hop as small polarons."}}, "run_times": {"this_property": ["r²SCAN+U single point with band energies, 5 runs (52 atoms, 80 k-points, spin-polarised): from 25 s (bands at 1 k-point) to 7.8 min (bands at 320 k-points) on 16 vCPUs, summing to 19 min.", "BoltzTraP2, band interpolation and Boltzmann transport (52 atoms, 8 bands, 331 irreducible k-points): 4 s on 4 vCPUs (AMD EPYC).", "Together these used 5.1 vCPU-hours."]}}